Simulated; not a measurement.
{"formula": "CsRbPtH2", "space_group": "R3m", "property": "Bader charges", "method": {"name": "r²SCAN+rVV10, with Bader's analysis of the density", "program": "our DFT code", "known_error": "In our tests on over 100 crystals, our DFT code's and VASP's mean charges of an element differed by 0.01 e in the median, and by about 0.3 e at most, in perchlorates, where our DFT code's match a calculation with all the electrons."}, "notes": ["A Bader charge is not an oxidation state: in a salt it's usually smaller, and in an alloy it also counts how the atoms share the space.", "Our own script averages the atoms' charges, and gives any maximum of the density on a bond between two like atoms of a non-metal or metalloid to those atoms.", "The values leave out spin–orbit coupling.", "The remaining notes are on the crystal's structure and ground state.", "The gap in r²SCAN+rVV10 is typically 20 to 30% too narrow, by our tests.", "With spin–orbit coupling a gap in r²SCAN+rVV10 is usually too narrow, so it needn't be nearer the real one than the gap without."], "structure": {"cell": {"a": 5.33, "c": 17.868}, "sites": [["Cs", "3a", 0, 0, 0], ["Rb", "3a", 0, 0, 0.4905], ["Pt", "3a", 0, 0, 0.7427], ["H", "3a", 0, 0, 0.6494], ["H", "3a", 0, 0, 0.8348]], "relaxed_in": "r²SCAN+rVV10", "starting_structure": "a calculated one from the Open Quantum Materials Database"}, "values": {"mean_charges_e": {"Cs": 0.74, "Rb": 0.79, "Pt": -0.73, "H": -0.4}, "mean_basin_volumes_Å3": {"Cs": 39.6, "Rb": 30.6, "Pt": 37.3, "H": 12.1}}, "ground_state": {"method": "r²SCAN+rVV10", "program": "our DFT code", "energy_above_hull_meV_per_atom": 24, "magnetic_order": "none"}, "notes_on_the_results": {"notes": ["The basins leave out 10% of the cell, where the density is under 0.001 electrons per bohr³."]}, "run_times": {"this_property": ["Our DFT code, r²SCAN+rVV10 single point with Bader charges (5 atoms, 245 k-points): 17 s on 4 vCPUs (Intel Xeon)."]}}